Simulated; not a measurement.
{"material": "amorphous Y₂O₃", "defect": "Bi in place of Y", "method": "These results are calculated by density functional theory, in the hybrid HSE06 unless a key names another functional. The film is modelled by 6 periodic cells, with no surface, which were chosen from 12 for a low energy and a wide gap. First the learned potential PET-MAD-S 1.6 quenched them from the melt at about 600 K/ps, with springs to keep hot anions from pairing. r²SCAN then aged each by keeping whichever of over 100 local disturbances lowered it, and r²SCAN+rVV10 relaxed it to zero stress. Plain r²SCAN then relaxed its atoms once more. Each site is a random Y atom of a cell. The film only relaxes about the defect, and isn't melted or annealed with it, so an impurity that was there during growth may be bonded otherwise. Our plane-wave PAW DFT code relaxed each charge at fixed volume and spin, first in r²SCAN (500 eV) from distorted starts and from the neighbouring charges' structures, and then in HSE06 (450 eV) from the best of those, at the k-point (¼, ¼, ¼), with Γ too for the band edges. Spin–orbit coupling and zero-point motion are left out. Charged cells have Kumagai and Oba's correction, and vertical levels that of Gake et al., both in our own code, with the film's dielectric constants from perturbation theory in r²SCAN, at Γ in one to three of its cells.", "known_error": "In our tests, mostly on vacancies, H and main-group guests in oxides and nitrides, a site's thermodynamic level in HSE06 moved by 0.05 eV in VASP at the same structures (root mean square), by 0.2 in a cell four times as large, and by 0.2 with 60% more starts, which moved a mean of six sites by 0.1. Most hardly moved, and a few by 1 eV or more. Those starts moved HSE06's vertical levels by 0.4 eV, and formation energies in both HSE06 and r²SCAN by 0.2, apart from two sites in Si₃N₄. Where we compared them, HSE06's gaps of such cells lay from about 1.5 eV under measured ones (SiO₂ and AlN) to about 1 over (Nb₂O₅), so whether a level near an edge is in a real film's gap isn't settled.", "check_against_measurements": "In HSE06, eleven vertical levels in amorphous oxides were 0.9 eV from measured absorption, photoemission and detrapping energies (root mean square), which misses our bar of 0.6, though an absorption also has the attraction that these leave out. The error in a change was 1.2 eV, against 2.1 for predicting none. HSE06's thermodynamic levels in two silicate glasses failed against redox potentials in melts: under 80% of pairs were in order, and changes were worse than predicting none. A melt compensates each charge and these cells don't, and the errors follow the defect's charge, by about 1 eV for each unit.", "definitions": "A level is the Fermi level at which two relaxed charges are equal in energy, whatever barrier lies between them. A vertical level keeps the atoms of its first charge, and has no attraction between electron and hole. Each method's edges are its own highest filled and lowest empty levels of the same cell with nothing added. They can be tail states, and they and the film's own traps can lie on the miscoordinated atoms that a fast quench leaves. U is the level at which a charge gains an electron less that at which it loses one. It is given only at sites where every carrier is on or beside the defect, and the spin on the Bi changes in both steps with no bond between anions made or broken, so its mean needn't be the difference of the mean levels. A carrier counts as spread if under about half of it lies in a sphere of 15 atoms' volume. So small a cell can't hold a shallow, hydrogen-like state. A state with no unpaired electron is spin-restricted. Each method has its own state of each charge, which is the lowest that it found, except that one with a spread carrier has to be 0.7 eV lower to count, and one with a carrier trapped elsewhere 0.5 eV. Charges that weren't tried can be lower, as the film itself can trap further carriers. A bond is any contact within 0.45 Å of the covalent radii's sum that no third atom bridges at over 80°. Formation energies have the Fermi level at the method's own valence edge, and exchange atoms with rhombohedral Bi and hcp Y. They leave out what the glass itself gained, where undoing the defect shows a gain. If the Bi held all the change, its formal valence would be the charge plus 3. An atom's spin or share is that in its Voronoi cell.", "charges_tried": ["+2", "+1", "0", "−1"], "site": "4 of 6", "place_angstrom": [6.29, 1.05, 11.37], "bonds_of_the_Y_that_was_there_in_r2scan": "O at 2.16, O at 2.26, O at 2.27, O at 2.27, O at 2.28, O at 2.31 Å", "the_host_cells_atoms_by_number_of_bonds_in_r2scan": {"O": {"3": 7, "4": 48, "5": 8}, "Y": {"5": 6, "6": 29, "7": 7}}, "structure_before_relaxing_made_from_the_r2scan_host": {"lattice_angstrom": [[11.594, -0.158, -0.03], [-0.158, 11.712, -0.091], [-0.03, -0.091, 11.628]], "positions_angstrom": {"O1": [4.39, 6.68, 3.9], "O2": [10.88, 5.79, 2.07], "O3": [1.93, 5.05, 7.48], "O4": [9.68, 0.1, 11.37], "O5": [0.72, 8.98, 9.62], "O6": [5.37, 1.79, 9.56], "O7": [0.29, 10.9, 3.52], "O8": [0.18, 8.76, 1.19], "O9": [7.73, 2.77, 11.01], "O10": [10.01, 2.57, 5.03], "O11": [1.14, 5.57, 4.32], "O12": [6.66, 1.87, 1.87], "O13": [0.48, 2.6, 2.66], "O14": [7.68, 0.02, 6.76], "O15": [8.54, 6.79, 9.41], "O16": [3.58, 3.66, 2.06], "O17": [2.38, 5.71, 10.26], "O18": [1.54, 11.53, 9.18], "O19": [6.56, 8.72, 9.88], "O20": [8.72, 8.84, 0.97], "O21": [1.76, 1.7, 5.58], "O22": [1.97, 10.77, 6.44], "O23": [4.76, 10.24, 6.23], "O24": [10.82, 11.15, 5.95], "O25": [6.28, 10.77, 0.53], "O26": [9.21, 3.2, 2.23], "O27": [9.63, 9.56, 9.36], "O28": [0.84, 0.33, 0.73], "O29": [6.23, 0.5, 4.26], "O30": [7.48, 0.05, 9.66], "O31": [5.68, 4.64, 11.5], "O32": [7.42, 6.74, 3.65], "O33": [5.56, 7.8, 0.81], "O34": [5.82, 6.02, 9.13], "O35": [4.19, 10.88, 9.27], "O36": [10.77, 8.25, 3.87], "O37": [3.43, 8.11, 9.63], "O38": [5.31, 9.52, 3.33], "O39": [3.22, 0.29, 3.03], "O40": [2.27, 8.83, 3.68], "O41": [8.28, 9.53, 3.79], "O42": [7.39, 3.72, 4.83], "O43": [11.19, 6.35, 10.61], "O44": [7.76, 6.03, 6.47], "O45": [10.81, 8.04, 6.69], "O46": [4.17, 4.03, 8.59], "O47": [10.67, 3.0, 10.52], "O48": [2.32, 2.97, 11.19], "O49": [10.62, 0.36, 8.65], "O50": [9.75, 0.49, 2.88], "O51": [7.94, 8.93, 6.53], "O52": [10.19, 5.5, 5.2], "O53": [8.29, 3.45, 8.44], "O54": [8.42, 5.64, 0.22], "O55": [2.51, 6.45, 1.53], "O56": [10.79, 5.18, 8.13], "O57": [5.07, 7.06, 6.66], "O58": [4.27, 4.22, 5.29], "O59": [1.73, 2.42, 8.47], "O60": [4.15, 0.89, 0.37], "O61": [2.11, 7.94, 6.68], "O62": [3.02, 9.3, 0.65], "O63": [4.23, 1.31, 7.05], "Y64": [3.68, 6.21, 8.37], "Y65": [5.33, 0.02, 2.38], "Y66": [9.11, 1.6, 9.6], "Y67": [3.55, 0.23, 5.35], "Y68": [3.92, 8.02, 2.21], "Y69": [0.77, 7.26, 2.89], "Y70": [1.0, 4.16, 9.49], "Y71": [9.22, 10.59, 7.34], "Y72": [4.72, 9.48, 10.86], "Y73": [3.13, 3.23, 6.86], "Y74": [3.54, 4.79, 0.21], "Y75": [6.14, 3.82, 9.36], "Y76": [6.92, 7.51, 7.88], "Y77": [3.85, 8.34, 5.41], "Y78": [7.03, 8.42, 2.4], "Y79": [6.1, 5.54, 5.08], "Y80": [0.47, 6.19, 6.41], "Y81": [2.49, 9.68, 8.36], "Y82": [11.37, 10.82, 10.29], "Y83": [10.52, 1.73, 1.11], "Y84": [9.99, 10.01, 2.58], "Y85": [6.73, 6.69, 10.93], "Y86": [9.45, 4.77, 9.9], "Y87": [1.67, 7.62, 11.09], "Y88": [0.85, 0.73, 7.45], "Y89": [3.23, 1.34, 9.87], "Y90": [10.04, 7.06, 0.66], "Y91": [11.47, 1.03, 4.34], "Y92": [8.06, 10.09, 10.83], "Y93": [10.78, 4.19, 3.5], "Y94": [8.01, 1.88, 3.8], "Y95": [0.48, 9.55, 5.36], "Y96": [1.67, 10.49, 1.93], "Y97": [2.44, 1.93, 1.51], "Y98": [8.94, 4.13, 6.38], "Y99": [6.71, 10.37, 5.14], "Y100": [7.39, 3.91, 1.21], "Y101": [3.11, 4.91, 3.69], "Y102": [10.52, 7.62, 8.84], "Y103": [9.03, 7.47, 5.1], "Y104": [5.82, 0.15, 8.03], "Bi105": [6.29, 1.05, 11.37]}}, "gap_in_hse06_ev": 5.15, "gap_in_r2scan_ev": 4.18, "levels": [{"charges": "+2/+1", "above_valence_edge_in_hse06_ev": 1.24, "below_conduction_edge_in_hse06_ev": 3.91, "above_valence_edge_in_r2scan_ev": 0.54}, {"charges": "+1/0", "above_valence_edge_in_hse06_ev": 0.92, "below_conduction_edge_in_hse06_ev": 4.23, "above_valence_edge_in_r2scan_ev": 0.09}, {"charges": "0/−1", "above_valence_edge_in_hse06_ev": 3.59, "below_conduction_edge_in_hse06_ev": 1.56, "above_valence_edge_in_r2scan_ev": 2.83}, {"charges": "+2/0", "above_valence_edge_in_hse06_ev": 1.08, "below_conduction_edge_in_hse06_ev": 4.07, "above_valence_edge_in_r2scan_ev": 0.32}], "vertical_levels": [{"from_charge": "+2", "to_charge": "+1", "above_valence_edge_in_hse06_ev": 2.48, "below_conduction_edge_in_hse06_ev": 2.67}, {"from_charge": "+1", "to_charge": "+2", "above_valence_edge_in_hse06_ev": -0.11, "below_conduction_edge_in_hse06_ev": 5.26, "notes_on_hse06": ["Here it lies within the valence band."]}, {"from_charge": "+1", "to_charge": "0", "above_valence_edge_in_hse06_ev": 2.48, "below_conduction_edge_in_hse06_ev": 2.67}, {"from_charge": "0", "to_charge": "−1", "above_valence_edge_in_hse06_ev": 5.06, "below_conduction_edge_in_hse06_ev": 0.09}, {"from_charge": "−1", "to_charge": "0", "above_valence_edge_in_hse06_ev": 1.92, "below_conduction_edge_in_hse06_ev": 3.23}], "u_by_charge_in_hse06_ev": {"+1": -0.32, "0": 2.67}, "gained_by_the_glass_itself_in_hse06_ev": 0.71, "gained_by_the_glass_itself_in_r2scan_ev": 1.04, "states_in_hse06": [{"charge": "+2", "unpaired_electrons": 0, "lowest_of_the_charges_tried_at_fermi_levels": "below 1.08 eV", "formation_energy_in_r2scan_ev": 4.96, "correction_included_in_hse06_ev": 0.44, "bonds_of_the_added_Bi": "O at 1.97, O at 1.99, O at 1.99, O at 2.00 Å", "other_minima": [{"uncorrected_energy_over_this_in_hse06_ev": 0.51, "unpaired_electrons": 2, "carriers": "some trapped elsewhere in the film"}], "unpaired_electrons_tried_in_either_method": [0, 2], "starts": {"HSE06": 3, "r²SCAN": 23}, "largest_force_ev_per_angstrom": 0.019, "relaxed_positions_of_atoms_that_moved_over_0.15_angstrom": {"O1": [4.25, 6.48, 4.18], "O2": [11.25, 5.86, 1.86], "O3": [2.05, 4.84, 7.58], "O5": [0.81, 8.95, 9.8], "O6": [4.78, 2.03, 8.63], "O7": [0.49, 11.04, 3.6], "O8": [0.44, 8.95, 1.32], "O9": [7.02, 2.43, 10.76], "O10": [9.87, 2.58, 4.94], "O11": [1.06, 5.68, 4.36], "O12": [6.48, 2.44, 2.08], "O13": [0.47, 2.75, 2.62], "O14": [7.55, 0.15, 6.34], "O15": [7.44, 5.83, 9.2], "O16": [3.69, 3.47, 2.15], "O17": [2.11, 5.74, 10.38], "O19": [6.6, 8.56, 9.79], "O20": [8.86, 9.27, 0.92], "O21": [1.71, 1.57, 5.69], "O22": [1.78, 10.64, 6.63], "O25": [6.46, 11.14, 0.23], "O27": [9.7, 9.57, 9.2], "O28": [1.0, 0.28, 0.71], "O29": [6.72, 0.06, 3.42], "O30": [7.66, -0.14, 9.06], "O31": [5.47, 5.65, 12.96], "O32": [8.69, 6.08, 3.09], "O33": [5.97, 8.43, 0.76], "O34": [4.9, 5.2, 10.19], "O37": [3.51, 8.1, 9.8], "O38": [5.46, 8.98, 3.61], "O39": [3.3, 0.62, 3.07], "O40": [2.29, 9.04, 3.96], "O41": [8.37, 9.42, 3.71], "O42": [6.96, 3.55, 4.52], "O43": [10.22, 6.81, 10.7], "O44": [7.6, 6.01, 6.16], "O45": [10.87, 7.88, 6.62], "O46": [4.91, 4.51, 7.42], "O47": [10.47, 3.08, 10.62], "O50": [9.89, 0.52, 2.79], "O52": [10.19, 5.36, 5.42], "O53": [8.3, 3.32, 8.31], "O54": [8.19, 5.6, 0.3], "O55": [2.65, 6.41, 1.65], "O56": [10.99, 5.37, 8.46], "O57": [5.05, 7.15, 6.93], "O58": [4.01, 3.79, 4.92], "O59": [1.86, 2.32, 8.47], "O60": [4.2, 1.03, 0.26], "O61": [2.25, 7.72, 7.03], "O62": [3.29, 9.17, 0.81], "O63": [4.6, 1.28, 5.86], "Y64": [3.53, 6.22, 8.45], "Y65": [4.96, 2.17, 3.81], "Y67": [3.16, -0.13, 5.17], "Y68": [4.52, 7.62, 2.19], "Y69": [0.93, 7.41, 2.9], "Y71": [9.01, 10.81, 7.31], "Y73": [3.34, 2.97, 6.9], "Y75": [6.16, 3.82, 9.0], "Y78": [6.94, 9.86, 2.12], "Y79": [5.59, 5.31, 5.54], "Y80": [0.51, 6.07, 6.52], "Y83": [10.5, 1.9, 1.05], "Y84": [10.2, 10.05, 2.56], "Y85": [6.44, 6.57, 11.08], "Y86": [9.34, 4.94, 9.98], "Y87": [1.81, 7.72, 11.34], "Y90": [9.65, 7.06, 1.14], "Y92": [8.11, 10.08, 10.55], "Y93": [10.64, 4.49, 3.41], "Y94": [8.24, 1.68, 3.7], "Y95": [0.32, 9.58, 5.4], "Y96": [1.96, 10.48, 2.02], "Y97": [2.28, 1.97, 1.51], "Y98": [8.7, 4.04, 6.2], "Y99": [6.69, 10.23, 5.04], "Y100": [7.39, 4.67, 2.12], "Y101": [2.88, 4.91, 3.53], "Y102": [10.79, 7.73, 8.87], "Y103": [9.08, 7.39, 4.98], "Y104": [5.74, 0.21, 7.7], "Bi105": [6.1, 1.27, 12.08]}}, {"charge": "+1", "unpaired_electrons": 1, "carriers": "on or beside the defect", "formation_energy_in_r2scan_ev": 5.5, "correction_included_in_hse06_ev": 0.14, "bonds_of_the_added_Bi": "O at 2.08, O at 2.08, O at 2.13, O at 2.18 Å", "atoms_with_most_spin": [{"atom": "O60", "spin": 0.31, "from_the_added_atom_angstrom": 2.2, "bonds": "Bi at 2.18, Y at 2.27, Y at 2.39 Å"}, {"atom": "O9", "spin": 0.29, "from_the_added_atom_angstrom": 2.1, "bonds": "Bi at 2.13, Y at 2.34, Y at 2.36 Å"}, {"atom": "Bi105", "spin": 0.15}, {"atom": "O12", "spin": 0.1, "from_the_added_atom_angstrom": 2.1, "bonds": "Bi at 2.08, Y at 2.29, Y at 2.39, Y at 2.43 Å"}], "unpaired_electrons_tried_in_either_method": [1], "starts": {"HSE06": 3, "r²SCAN": 34}, "largest_force_ev_per_angstrom": 0.039, "relaxed_positions_of_atoms_that_moved_over_0.15_angstrom": {"O1": [4.24, 6.45, 4.17], "O2": [11.26, 5.87, 1.85], "O3": [2.06, 4.83, 7.57], "O4": [9.63, 0.22, 11.29], "O5": [0.79, 8.93, 9.79], "O6": [4.82, 2.02, 8.68], "O7": [0.48, 11.02, 3.59], "O8": [0.43, 8.95, 1.32], "O9": [7.18, 2.62, 10.74], "O10": [9.86, 2.57, 4.9], "O12": [6.48, 2.4, 2.08], "O13": [0.48, 2.75, 2.62], "O14": [7.54, 0.11, 6.37], "O15": [7.48, 5.86, 9.19], "O16": [3.71, 3.44, 2.1], "O17": [2.12, 5.72, 10.37], "O19": [6.57, 8.59, 9.78], "O20": [8.85, 9.27, 0.91], "O21": [1.7, 1.57, 5.69], "O22": [1.77, 10.62, 6.63], "O25": [6.45, 11.18, 0.24], "O27": [9.66, 9.55, 9.21], "O29": [6.69, 0.06, 3.5], "O30": [7.65, -0.11, 9.06], "O31": [5.47, 5.64, 12.92], "O32": [8.68, 6.04, 3.07], "O33": [5.94, 8.45, 0.76], "O34": [4.92, 5.23, 10.16], "O37": [3.49, 8.11, 9.82], "O38": [5.44, 8.97, 3.6], "O39": [3.29, 0.62, 3.11], "O40": [2.28, 9.03, 3.96], "O41": [8.35, 9.42, 3.68], "O42": [6.97, 3.53, 4.56], "O43": [10.28, 6.76, 10.72], "O44": [7.59, 6.01, 6.15], "O45": [10.88, 7.87, 6.62], "O46": [4.91, 4.5, 7.41], "O47": [10.52, 3.08, 10.59], "O50": [9.88, 0.5, 2.76], "O52": [10.2, 5.36, 5.4], "O53": [8.33, 3.34, 8.25], "O54": [8.19, 5.63, 0.28], "O55": [2.65, 6.38, 1.64], "O56": [11.0, 5.37, 8.45], "O57": [5.05, 7.13, 6.91], "O58": [4.02, 3.75, 4.89], "O59": [1.86, 2.31, 8.46], "O60": [3.94, 0.66, 0.29], "O61": [2.26, 7.71, 7.03], "O62": [3.25, 9.13, 0.84], "O63": [4.59, 1.26, 5.9], "Y64": [3.54, 6.22, 8.44], "Y65": [4.99, 2.12, 3.79], "Y67": [3.16, -0.15, 5.18], "Y68": [4.52, 7.6, 2.18], "Y69": [0.94, 7.4, 2.9], "Y71": [9.0, 10.81, 7.32], "Y73": [3.35, 2.96, 6.89], "Y75": [6.21, 3.83, 8.99], "Y78": [6.9, 9.91, 2.1], "Y79": [5.59, 5.28, 5.52], "Y80": [0.51, 6.06, 6.51], "Y84": [10.19, 10.04, 2.54], "Y85": [6.43, 6.61, 11.06], "Y86": [9.35, 4.92, 9.99], "Y87": [1.78, 7.7, 11.32], "Y89": [3.15, 1.17, 9.88], "Y90": [9.65, 7.06, 1.14], "Y92": [8.06, 10.12, 10.57], "Y93": [10.64, 4.47, 3.39], "Y94": [8.22, 1.68, 3.62], "Y95": [0.3, 9.58, 5.39], "Y96": [1.96, 10.5, 2.0], "Y98": [8.69, 4.02, 6.15], "Y99": [6.69, 10.21, 5.04], "Y100": [7.39, 4.61, 2.05], "Y101": [2.88, 4.87, 3.51], "Y102": [10.76, 7.71, 8.87], "Y103": [9.07, 7.37, 4.95], "Y104": [5.73, 0.2, 7.7], "Bi105": [5.94, 1.36, 11.93]}}, {"charge": "0", "unpaired_electrons": 0, "carriers": "on or beside the defect", "lowest_of_the_charges_tried_at_fermi_levels": "above 1.08 eV and below 3.59 eV", "formation_energy_in_r2scan_ev": 5.59, "bonds_of_the_added_Bi": "O at 2.09, O at 2.09, O at 2.11 Å", "unpaired_electrons_tried_in_either_method": [0, 2], "starts": {"HSE06": 2, "r²SCAN": 49}, "largest_force_ev_per_angstrom": 0.017, "relaxed_positions_of_atoms_that_moved_over_0.15_angstrom": {"O1": [4.35, 6.39, 4.18], "O2": [11.43, 5.88, 1.91], "O3": [2.17, 4.79, 7.6], "O4": [9.57, 0.24, 11.28], "O5": [0.64, 8.89, 9.74], "O6": [4.86, 1.92, 8.73], "O7": [0.6, 11.03, 3.55], "O8": [0.34, 8.94, 1.29], "O9": [7.24, 2.57, 10.85], "O11": [1.2, 5.72, 4.4], "O12": [6.64, 2.47, 2.14], "O13": [0.61, 2.75, 2.64], "O14": [7.56, 0.13, 6.34], "O15": [8.34, 6.61, 9.22], "O16": [3.83, 3.36, 2.11], "O17": [2.31, 5.59, 10.39], "O18": [1.37, 11.4, 9.24], "O19": [6.46, 8.68, 9.73], "O20": [8.86, 9.26, 0.83], "O21": [1.76, 1.54, 5.69], "O22": [1.8, 10.61, 6.63], "O25": [6.4, 11.27, 0.25], "O27": [9.57, 9.61, 9.21], "O28": [0.66, 0.35, 0.79], "O29": [6.74, 0.11, 3.5], "O30": [7.65, -0.03, 9.02], "O31": [5.65, 5.67, 12.86], "O32": [8.81, 6.09, 3.03], "O33": [5.92, 8.51, 0.72], "O34": [5.24, 5.32, 10.1], "O35": [4.13, 10.85, 9.11], "O36": [10.9, 8.23, 3.77], "O37": [3.36, 8.1, 9.87], "O38": [5.52, 8.97, 3.55], "O39": [3.41, 0.62, 3.1], "O40": [2.33, 9.01, 4.1], "O41": [8.43, 9.45, 3.62], "O42": [7.12, 3.51, 4.73], "O43": [10.84, 6.62, 10.84], "O44": [7.68, 6.05, 6.17], "O45": [10.96, 7.88, 6.67], "O46": [5.0, 4.4, 7.45], "O48": [2.62, 2.85, 11.19], "O49": [10.54, 0.49, 8.64], "O50": [9.93, 0.52, 2.81], "O52": [10.29, 5.41, 5.4], "O55": [2.79, 6.17, 1.72], "O56": [11.12, 5.28, 8.44], "O57": [5.13, 7.06, 6.95], "O58": [4.12, 3.69, 4.92], "O59": [1.95, 2.23, 8.49], "O60": [3.41, -0.03, 0.29], "O61": [2.36, 7.65, 7.05], "O62": [3.12, 8.84, 0.97], "O63": [4.61, 1.18, 5.91], "Y65": [5.08, 2.05, 3.81], "Y67": [3.18, -0.23, 5.13], "Y68": [4.6, 7.53, 2.18], "Y69": [1.13, 7.45, 2.91], "Y70": [1.11, 3.99, 9.5], "Y71": [9.02, 10.88, 7.3], "Y72": [4.52, 9.65, 10.99], "Y73": [3.42, 2.88, 6.91], "Y74": [3.79, 4.8, 0.24], "Y75": [6.19, 3.62, 9.06], "Y76": [7.06, 7.63, 7.77], "Y77": [3.92, 8.21, 5.47], "Y78": [6.95, 9.95, 2.05], "Y79": [5.69, 5.22, 5.58], "Y80": [0.62, 6.09, 6.56], "Y81": [2.38, 9.51, 8.46], "Y82": [11.22, 10.79, 10.36], "Y84": [10.27, 10.06, 2.49], "Y85": [6.64, 6.79, 11.03], "Y86": [9.57, 4.92, 10.04], "Y87": [1.54, 7.53, 11.22], "Y89": [3.17, 0.99, 9.95], "Y90": [9.88, 7.11, 1.14], "Y91": [11.59, 1.13, 4.32], "Y92": [7.93, 10.2, 10.53], "Y93": [10.77, 4.49, 3.41], "Y94": [8.3, 1.75, 3.68], "Y96": [2.01, 10.53, 1.78], "Y98": [8.8, 4.08, 6.22], "Y99": [6.75, 10.23, 4.99], "Y100": [7.57, 4.65, 1.96], "Y101": [2.95, 4.79, 3.53], "Y103": [9.15, 7.37, 4.91], "Y104": [5.72, 0.1, 7.69], "Bi105": [5.9, 1.48, 12.02]}}, {"charge": "−1", "unpaired_electrons": 1, "carriers": "on or beside the defect", "lowest_of_the_charges_tried_at_fermi_levels": "above 3.59 eV", "formation_energy_in_r2scan_ev": 8.42, "correction_included_in_hse06_ev": -0.01, "bonds_of_the_added_Bi": "O at 2.16, O at 2.20, O at 2.33 Å", "atoms_with_most_spin": [{"atom": "Bi105", "spin": 0.54}], "unpaired_electrons_tried_in_either_method": [1], "starts": {"HSE06": 1, "r²SCAN": 45}, "largest_force_ev_per_angstrom": 0.013, "relaxed_positions_of_atoms_that_moved_over_0.15_angstrom": {"O1": [4.39, 6.38, 4.19], "O2": [11.39, 5.89, 1.92], "O3": [2.16, 4.79, 7.59], "O4": [9.52, 0.26, 11.26], "O5": [0.63, 8.89, 9.75], "O6": [4.88, 1.91, 8.69], "O7": [0.57, 11.03, 3.56], "O8": [0.32, 8.91, 1.28], "O9": [7.42, 2.86, 10.86], "O11": [1.21, 5.72, 4.4], "O12": [6.55, 2.77, 2.39], "O13": [0.55, 2.73, 2.63], "O14": [7.55, 0.16, 6.29], "O15": [8.33, 6.61, 9.19], "O16": [3.71, 3.34, 2.13], "O17": [2.29, 5.57, 10.4], "O18": [1.37, 11.41, 9.26], "O19": [6.44, 8.66, 9.7], "O20": [8.86, 9.29, 0.79], "O21": [1.75, 1.54, 5.69], "O22": [1.79, 10.6, 6.64], "O23": [4.77, 10.15, 6.1], "O25": [6.28, 11.01, 0.14], "O27": [9.56, 9.61, 9.16], "O28": [0.55, 0.3, 0.83], "O29": [6.68, 0.18, 3.42], "O30": [7.64, 0.02, 8.99], "O31": [5.61, 5.64, 12.85], "O32": [8.76, 6.18, 3.01], "O33": [5.9, 8.42, 0.72], "O34": [5.2, 5.31, 10.1], "O35": [4.12, 10.84, 9.08], "O36": [10.88, 8.26, 3.76], "O37": [3.34, 8.07, 9.86], "O38": [5.5, 8.98, 3.52], "O39": [3.33, 0.58, 3.09], "O40": [2.31, 9.0, 4.12], "O41": [8.41, 9.49, 3.59], "O42": [7.2, 3.53, 4.98], "O43": [10.84, 6.6, 10.82], "O44": [7.7, 6.1, 6.18], "O45": [10.97, 7.89, 6.69], "O46": [4.99, 4.41, 7.47], "O48": [2.55, 2.84, 11.18], "O49": [10.55, 0.51, 8.63], "O51": [8.02, 9.03, 6.4], "O52": [10.3, 5.47, 5.35], "O54": [8.38, 5.79, 0.21], "O55": [2.77, 6.17, 1.73], "O56": [11.07, 5.26, 8.4], "O57": [5.14, 7.06, 6.96], "O58": [4.14, 3.69, 4.92], "O59": [1.97, 2.23, 8.49], "O60": [3.3, -0.04, 0.29], "O61": [2.37, 7.64, 7.05], "O62": [3.1, 8.83, 0.97], "O63": [4.58, 1.15, 5.9], "Y65": [4.97, 2.02, 3.75], "Y67": [3.15, -0.26, 5.12], "Y68": [4.58, 7.51, 2.17], "Y69": [1.11, 7.45, 2.91], "Y70": [1.1, 3.97, 9.5], "Y71": [9.01, 10.9, 7.28], "Y72": [4.52, 9.66, 11.0], "Y73": [3.43, 2.88, 6.91], "Y74": [3.77, 4.75, 0.25], "Y75": [6.19, 3.6, 9.08], "Y76": [7.06, 7.66, 7.74], "Y77": [3.93, 8.19, 5.47], "Y78": [6.91, 9.92, 1.98], "Y79": [5.73, 5.19, 5.61], "Y80": [0.62, 6.1, 6.56], "Y81": [2.37, 9.5, 8.47], "Y82": [11.2, 10.8, 10.35], "Y84": [10.25, 10.11, 2.48], "Y85": [6.61, 6.78, 11.0], "Y86": [9.52, 4.91, 10.06], "Y87": [1.54, 7.51, 11.22], "Y89": [3.21, 0.99, 9.97], "Y90": [9.89, 7.16, 1.12], "Y92": [7.9, 10.2, 10.49], "Y93": [10.77, 4.48, 3.42], "Y94": [8.25, 1.84, 3.76], "Y95": [0.33, 9.58, 5.38], "Y96": [1.98, 10.52, 1.77], "Y97": [2.32, 1.84, 1.45], "Y99": [6.74, 10.27, 4.92], "Y100": [7.56, 4.74, 1.94], "Y101": [2.96, 4.81, 3.55], "Y103": [9.13, 7.4, 4.88], "Y104": [5.71, 0.1, 7.66], "Bi105": [6.33, 1.52, 12.16]}}]}